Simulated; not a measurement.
{"formula": "V4O5F7", "space_group": "P1", "property": "a calculation that gave no result", "of": {"calculation": "a switching path"}, "method": {"name": "a switching path, for the crystal as relaxed in r²SCAN+U (U = 1 eV on V)", "program": "The DFT code for the ground state"}, "notes": ["The remaining notes are on the crystal's structure and ground state.", "In our tests on five chlorides and bromides, the gap in r²SCAN with a U was up to 1.5 eV too narrow. We have tested no fluoride, whose gap may be several eV too narrow.", "r²SCAN+U can choose the wrong magnetic order, or give one to a crystal that really has none.", "A U can give moments to a compound with one d electron that really has none, as it does the metal SrVO₃, and VO₂, whose ions really pair."], "caution": "The crystal's structure or ground state is in some doubt; see the notes after the results.", "structure": {"cell": {"a": 5.134, "b": 5.245, "c": 8.846, "alpha": 74.25, "beta": 89.66, "gamma": 60.5}, "sites": [["V", "1a", 0, 0, 0], ["V", "1a", 0.2282, 0.5279, 0.7519], ["V", "1a", 0.4728, 0.9776, 0.4967], ["V", "1a", 0.7546, 0.4784, 0.2655], ["O", "1a", 0.114, 0.2544, 0.3448], ["O", "1a", 0.1276, 0.2231, 0.9213], ["O", "1a", 0.1779, 0.7164, 0.8826], ["O", "1a", 0.3084, 0.7283, 0.6], ["O", "1a", 0.6545, 0.7648, 0.382], ["F", "1a", 0.2604, 0.2341, 0.6365], ["F", "1a", 0.3022, 0.728, 0.1813], ["F", "1a", 0.6243, 0.2568, 0.4342], ["F", "1a", 0.634, 0.218, 0.8379], ["F", "1a", 0.7499, 0.2347, 0.1354], ["F", "1a", 0.7907, 0.7448, 0.0862], ["F", "1a", 0.8054, 0.7314, 0.6788]], "relaxed_in": "r²SCAN+U (U = 1 eV on V)", "starting_structure": "a calculated one from the Materials Project"}, "ground_state": {"method": "r²SCAN+U", "program": "dft", "energy_above_hull_meV_per_atom": 3, "magnetic_order": "ferromagnetic", "kind_of_order_is_decided_in_this_method": false}, "notes_on_the_results": {"notes": ["The polarisation would be the change from a reference, a non-polar structure halfway to the reversed crystal, and each one that DFT was given couldn't be relaxed, or changed too far as it relaxed. The search found only far references, which take a large shear, or a shift of over 1.2 Å for some atom or 0.56 Å as a root mean square. A real crystal may well not switch by so long a route.", "The remaining notes are on the crystal's structure and ground state.", "The magnetic order is undecided, since the lowest states are too close to rank with confidence.", "The gap depends on the order: in r²SCAN+U and on the same k-points, another state, with opposed spins and no net moment, has a gap that is 0.10 eV wider."]}, "run_times": {"this_calculation": ["The learned potential PET-OMat, screening of polarisation-switching paths (16 atoms, 2 paths): 26 s on 4 vCPUs (AMD EPYC).", "r²SCAN+U relaxation, 8 runs (16 atoms, spin-polarised): from 19 s (96 k-points, 2 steps) to 4.8 min (108 k-points, 32 steps) on 16 vCPUs (AMD EPYC), summing to 13 min.", "r²SCAN+U single point, 4 runs (16 atoms, spin-polarised): from 30 s (192 k-points) to 56 s (448 k-points) on 16 vCPUs (AMD EPYC), summing to 2.6 min.", "Together these used 4.2 vCPU-hours."]}}